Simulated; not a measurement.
{"property": "core-level binding energies and their shifts (XPS)", "surface": "hydroxylated wurtzite ZnO(0001), with 5.6 bridging OH per nm²", "species": "N2H4 (hydrazine), adsorbed whole. 2 of its N are each bonded to 1 Zn of the surface. It donates 2 hydrogen bonds. Within the slab 5 Zn–O bonds opened and 1 Zn–O bond formed.", "structure_from": "r²SCAN+rVV10 in our DFT code relaxed it, after a search with a learned potential. It's the lowest structure found in which the adsorbate stays whole, and its reactions, which may lead lower, weren't searched for. In that functional it lies at -1.68 eV from the clean slab and the free adsorbate.", "series": ["Core levels after adsorption of N2H4 on hydroxylated (0001) faces of semiconductors, changing the compound", "Core levels after adsorption of N2H4 on hydroxylated crystalline oxides, changing the oxide"], "slab": "The slab was cut from the bulk crystal, with 4 bilayers, of which the lowest 2 are held. It has one OH for every two top Zn, at places that were sought with the learned potential PET-MAD and ranked in r²SCAN+rVV10. Its back has H on half of the O, which fills its bands. Here its cell has 16 H, 54 O, 48 Zn and 2 N in all, on 1.08 nm², which makes 0.92 of the added species per nm². The slab is undoped, so the field of the crystal's spontaneous polarisation isn't screened by carriers.", "definition": "A binding energy is the energy that takes one electron out of that atom's core shell, with the other electrons relaxed and the nuclei held, as in the main line of an X-ray photoelectron spectrum (XPS). It counts from the clean face's vacuum level, with the substrate's own lines held where they are on the clean face, as spectra are aligned in practice. A measured spectrum counts from the sample's Fermi level, and so lies several eV lower, so it's the distances between the lines here, the substrate's included, that compare with one. A shift is this line less the other, so that a positive one is a higher binding energy. Its initial-state part is the change in the depth of the shell's Kohn–Sham level without a hole, and its final-state part is the rest, which is negative where the hole is better screened. Satellites, multiplets and vibrations are left out.", "method": "Plane-wave PAW DFT in VASP 6.6.1, in r²SCAN, HSE06 and PBEsol, all on that one structure, with a cutoff of 450 eV, real-space projectors, Gaussian smearing of 0.05 eV, the Γ point, and the Coulomb kernel cut off across the vacuum. The PAW files are H, O, Zn and N_GW. Each energy is the difference of two self-consistent total energies, with and without the hole (ΔSCF). The hole is spherical and has no spin, and the rest of the core is frozen. The runs have no spin. The electron leaves the slab. Our own classical correction turns the thin slab, with a hole in every cell, into a thick solid with one hole. It treats the hole as a charge in a layered dielectric (after Komsa and Pasquarello, Phys. Rev. Lett. 110, 095505, 2013), whose permittivity is the slab's own answer to a field in r²SCAN. With a hole the bands' fillings are held, with few or no empty bands, so VASP's warnings of too few bands and of their order are expected. The energy is minimised until a step gains under 3 meV, or for at most 16 steps (twice, if those still gain over 30), in PBEsol from the ground state's orbitals, and then in each other functional from the last one's. That aims at the state which grows out of the ground state, though where the hole pulls an empty level down, electrons can drift into it. Charges are Bader's, from critic2, and count the hole's own. They're only a rough guide to a shift, since a hole makes its atom's basin swell, and the border between two atoms of one element moves easily. So a species' gain of Bader electrons overstates what the hole draws from the slab, most of all where its atom is bonded to the surface. A bond here is a distance within about 0.4 Å of the sum of two covalent radii.", "scale": "The calculation gives only differences, so each functional is made to match one measured line of each element, which no shift depends on: N 1s at 405.52 eV in NH3 gas (as given by Jana and Herbert, 2023); Zn 2p3/2 at 1021.8 eV from the Fermi level in zinc (as given by the X-Ray Data Booklet), with HSE06 made to match r²SCAN on ZnMe2 gas instead; O 1s at 539.9 eV in H2O gas (as given by Ozaki et al., 2016). ", "known_errors": "Our lab check was on OH, water and small molecules on oxides, half of them on TiO₂. r²SCAN missed 14 measured shifts between two lines of one element in one sample by 0.30 eV on average, or 11% of their mean size (HSE06 by 0.31 eV and PBEsol by 0.29 eV), and by 1.1 at most, and had the right sign in 14 of the 14 of 0.2 eV or more. It missed 4 distances between lines of unlike elements by 0.34 eV on average, or 0.16% (HSE06 by 0.26 eV and PBEsol by 0.53 eV), and by 0.5 at most. That met our own marks. The scale of Zn is set in a metallic crystal, and carries over to other materials less well. On such scales r²SCAN's binding energies of gases were off from measurements by -0.1 to +0.1 eV for Sn, -1.2 to -0.3 eV for Ti, -1.1 to -0.3 eV for Cr, +0.3 to +0.4 eV for Fe and +0.2 to +0.9 eV for Co (at most 0.3%), and no other element was tested. A distance between such a line and another element's has that error too, and shifts between like compounds should be surer. On the molecules by which we chose the PAW files, r²SCAN's shifts differed on average from those of all-electron PySCF, whose whole core relaxes, by 0.04 eV for N (1%; 8 molecules; 0.02 eV in the final-state part alone), 0.14 eV for Zn (6%; 3 molecules; 0.29 eV in the final-state part alone) and 0.03 eV for O (2%; 8 molecules; 0.05 eV in the final-state part alone). In tests on a few insulators and semiconductors, a line moved by 0.03 eV on average and 0.16 at most with the holes twice as far apart, at the same coverage (21 holes, in PBEsol); by 0.03 eV on average and 0.10 at most with a thicker slab (9 holes, in PBEsol); by 0.01 eV on average and 0.08 at most with a finer k-mesh (15 holes, in PBEsol); by 0.03 eV on average and 0.13 at most with a cutoff of 600 eV and exact projectors (9 holes, in r²SCAN). Between our thin slabs of one compound, the distance of the substrate's own lines from each other varies by up to about 0.4 eV (0.7 in SrTiO₃). No shift of a surface species from a free molecule was checked against measurements, and such a one also has the error of the face's vacuum level. The lines are for this coverage, and include the field of the species in the other cells. In three PBEsol tests outside metals, a quarter of the coverage moved a line by 0.14 to 0.37 eV, or 14 to 27% of the species' change to the vacuum level. A line also depends on its structure: bonds 0.02 Å shorter moved one molecule's Hf 4f by 0.22 eV.", "not_calculated": "The lines of 1 further sort of atom in or beside the species.", "substrate": {"about": "Its own lines are of a hole on one atom near the clean slab's middle, which is only 5 Å under its outermost atoms, moved by their initial-state shifts to the mean of that element's atoms there.", "doubt": "This polar slab has a field of its own, which tilted the inner levels by about 0.14 eV a bilayer in a PBEsol test of one ending. That lowers the top's lines against the substrate's own by roughly 0.2 eV, which isn't taken out, and can be most of a shift.", "binding_energy_eV": {"Zn 2p3/2": {"r²SCAN": 1024.07, "HSE06": 1024.06, "PBEsol": 1024.09}, "O 1s": {"r²SCAN": 533.28, "HSE06": 533.11, "PBEsol": 533.52}}, "standard_deviation_of_those_atoms'_levels_in_r²SCAN_eV": {"Zn": 0.13, "O": 0.07}, "electronic_permittivity_in_the_slab's_middle_in_r²SCAN": 4.6, "change_of_the_vacuum_level_from_the_clean_face's_in_r²SCAN_eV": 0.28}, "lines": [{"line": "N 1s", "atom": "N1", "which_is": "N in N2H4, bonded to 2 H and N, and to Zn of the surface", "atoms_like_it_with_itself": 2, "bond_lengths_ang": {"H": [1.02, 1.06], "N": [1.46], "surface Zn": [2.16]}, "hydrogen_bonds": ["donated to O, 1.67 Å from the H"], "height_over_the_clean_face's_outermost_heavy_atom_ang": 0.6, "binding_energy_eV": {"r²SCAN": 404.19, "HSE06": 404.27, "PBEsol": 404.19}, "shifts": [{"from": "free N2H4's N bonded to 2 H and N", "eV": {"r²SCAN": -1.77, "HSE06": -1.73, "PBEsol": -1.82}, "initial-state_part_in_r²SCAN_eV": 0.45, "final-state_part_in_r²SCAN_eV": -2.22}], "in_r²SCAN": {"bader_charge_without_and_with_the_hole_e": [-0.88, -0.94], "species'_gain_of_bader_electrons_with_the_hole": 0.3, "range_of_the_like_atoms'_initial-state_shifts_from_this_one_eV": [0.0, 0.14], "correction_for_the_hole's_images_already_included_eV": 3.04}}, {"line": "Zn 2p3/2", "atom": "Zn2", "which_is": "surface Zn bonded to 3 O, and to N of the species", "atoms_like_it_with_itself": 2, "bond_lengths_ang": {"O": [1.94, 1.95, 1.97], "species N": [2.13]}, "height_over_the_clean_face's_outermost_heavy_atom_ang": -1.4, "binding_energy_eV": {"r²SCAN": 1024.47, "HSE06": 1024.52, "PBEsol": 1024.45}, "shifts": [{"from": "the substrate's own line", "eV": {"r²SCAN": 0.4, "HSE06": 0.46, "PBEsol": 0.37}, "initial-state_part_in_r²SCAN_eV": 0.32, "final-state_part_in_r²SCAN_eV": 0.08}], "in_r²SCAN": {"bader_charge_without_and_with_the_hole_e": [1.25, 1.83], "correction_for_the_hole's_images_already_included_eV": 2.79}}, {"line": "O 1s", "atom": "O3", "which_is": "surface O bonded to H and 2 Zn", "atoms_like_it_with_itself": 2, "bond_lengths_ang": {"H": [0.97], "Zn": [2.04, 2.05]}, "hydrogen_bonds": ["donated to O, 2.22 Å from the H"], "height_over_the_clean_face's_outermost_heavy_atom_ang": 0.2, "binding_energy_eV": {"r²SCAN": 534.03, "HSE06": 533.96, "PBEsol": 534.12}, "shifts": [{"from": "the substrate's own line", "eV": {"r²SCAN": 0.76, "HSE06": 0.85, "PBEsol": 0.59}, "initial-state_part_in_r²SCAN_eV": -0.16, "final-state_part_in_r²SCAN_eV": 0.92}], "in_r²SCAN": {"bader_charge_without_and_with_the_hole_e": [-1.3, -0.81], "range_of_the_like_atoms'_initial-state_shifts_from_this_one_eV": [0.0, 0.31], "correction_for_the_hole's_images_already_included_eV": 2.92}}, {"line": "Zn 2p3/2", "atom": "Zn4", "which_is": "surface Zn bonded to 4 O", "atoms_like_it_with_itself": 2, "bond_lengths_ang": {"O": [1.96, 1.98, 2.0, 2.06]}, "height_over_the_clean_face's_outermost_heavy_atom_ang": -1.3, "binding_energy_eV": {"r²SCAN": 1024.6, "HSE06": 1024.66, "PBEsol": 1024.55}, "shifts": [{"from": "the substrate's own line", "eV": {"r²SCAN": 0.53, "HSE06": 0.6, "PBEsol": 0.46}, "initial-state_part_in_r²SCAN_eV": 0.27, "final-state_part_in_r²SCAN_eV": 0.26}], "in_r²SCAN": {"bader_charge_without_and_with_the_hole_e": [1.3, 1.87], "range_of_the_like_atoms'_initial-state_shifts_from_this_one_eV": [0.0, 0.06], "correction_for_the_hole's_images_already_included_eV": 2.78}}, {"line": "Zn 2p3/2", "atom": "Zn5", "which_is": "surface Zn bonded to 5 O", "atoms_like_it_with_itself": 1, "bond_lengths_ang": {"O": [2.0, 2.02, 2.03, 2.11, 2.25]}, "height_over_the_clean_face's_outermost_heavy_atom_ang": -1.1, "binding_energy_eV": {"r²SCAN": 1024.21, "HSE06": 1024.24, "PBEsol": 1024.17}, "shifts": [{"from": "the substrate's own line", "eV": {"r²SCAN": 0.14, "HSE06": 0.18, "PBEsol": 0.08}, "initial-state_part_in_r²SCAN_eV": -0.23, "final-state_part_in_r²SCAN_eV": 0.37}], "in_r²SCAN": {"bader_charge_without_and_with_the_hole_e": [1.33, 1.91], "correction_for_the_hole's_images_already_included_eV": 2.81}}], "agreement_of_the_functionals": {"shifts_whose_sign_they_agree_on": 4, "shifts_whose_sign_they_disagree_on": 0, "other_shifts_within_0.1_eV_of_zero_in_one_or_more": 1, "their_mean_span": "0.13 eV, or 19% of the shifts' mean size"}, "clean_face's_top_atoms'_binding_energies_in_r²SCAN_eV": ["O bonded to H and 3 Zn, 0.0 Å deep: 534.63", "Zn bonded to 5 O, 1.1 Å deep: 1024.53", "Zn bonded to 4 O, 1.4 Å deep: 1024.38", "O bonded to 4 Zn, 1.7 Å deep: 533.29", "O bonded to 4 Zn, 2.1 Å deep: 533.06"], "structure": {"about": "In Å, with z along the outward normal. The atoms with lines are numbered, and the rest of the species and the slab's nearest atoms follow.", "cell_ang": [[11.174, 0.0, 0.0], [-5.587, 9.677, 0.0], [0.0, 0.0, 23.0]], "atoms": ["N1 0.00 0.00 0.00", "Zn2 1.92 1.03 -2.00", "O3 6.24 -4.40 -0.42", "Zn4 7.45 -2.05 -1.86", "Zn5 4.68 -0.78 -1.73", "N 1.40 0.39 -0.03", "H -0.16 -0.58 0.82", "H -0.49 0.93 0.13", "H 2.02 -0.43 0.10", "H 1.57 1.05 0.73", "H 5.86 -5.15 0.07", "O 4.81 -7.11 0.03", "O 3.39 -1.64 -0.30", "O 2.83 -0.59 -2.55", "O 0.07 1.09 -2.62", "O 5.64 -2.31 -2.58", "O 2.86 2.74 -2.28", "O 8.55 -0.51 -2.43", "O 8.52 -3.68 -2.31", "O 5.49 0.87 -2.56", "Zn 7.41 -5.28 -1.85", "Zn 4.88 -3.98 -1.89", "O 6.61 -0.68 -0.57", "Zn -0.74 -0.55 -1.95", "H 3.97 -6.88 0.43", "H 3.75 -2.27 0.33", "O 5.66 -5.59 -2.72", "Zn 2.08 -2.33 -1.74", "Zn 4.64 -7.05 -1.93", "H 6.60 -0.80 0.39", "Zn 2.89 2.67 -4.35", "Zn 7.30 0.99 -1.72", "O 1.97 1.06 -5.06", "Zn 2.89 -0.61 -4.46"]}, "run_times": ["the ground state of a slab in VASP, in PBEsol and then r²SCAN and then HSE06, with its answer to a field (120 atoms): 1,668 s on 16 vCPUs (Intel Xeon).", "a core hole of a slab in VASP, in PBEsol and then r²SCAN and then HSE06, 5 runs (120 atoms): 1,037 to 1,496 s each on 16 vCPUs (AMD EPYC, Intel Xeon)."]}